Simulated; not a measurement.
{"formula": "BaNb2O3(AsO4)2", "space_group": "R-3m", "property": "electronic permittivity and Born charges", "method": {"name": "HSE06 perturbation theory, with the ions held, on the structure from r²SCAN", "program": "dft", "known_error": "In our tests of HSE06 on 19 crystals without moments, the electronic permittivity was typically 2% from the measured one, and at worst 35% too low."}, "notes": ["The indices and the reflectance, at normal incidence, hold well below the gap and above the vibrations, and the polarisability is by Clausius and Mossotti's relation. A single permittivity is a mean over directions, and the single index and the reflectance follow from the mean electronic permittivity. The principal indices are listed lowest first, and the birefringence is their spread.", "Tensors have x along a and y in the plane of a and b, and a Born tensor is that of the atom at its site's listed position, with a row for each direction of the field. An element's sites are numbered in the structure's order.", "The remaining notes are on the crystal's structure and ground state.", "The gap in r²SCAN is typically 20 to 30% too narrow, by our tests."], "caution": "Some of these results are doubtful; see the notes after them.", "structure": {"cell": {"a": 5.463, "c": 28.889}, "sites": [["Ba", "3a", 0, 0, 0], ["Nb", "6c", 0, 0, 0.1304], ["As", "6c", 0, 0, 0.3977], ["O", "6c", 0, 0, 0.3406], ["O", "9d", 0.5, 0, 0.5], ["O", "18h", 0.1652, 0.8348, 0.0844]], "relaxed_in": "r²SCAN", "starting_structure": "a calculated one, made by putting other elements into a structure from the Materials Project or the Crystallography Open Database and relaxing it with the learned potential PET-OMat"}, "values": {"electronic_permittivity": 3.66, "refractive_index": 1.91, "principal_refractive_indices": [1.846, 1.946, 1.946], "birefringence": 0.1, "reflectance_below_the_gap": 0.098, "electronic_polarisability_Å3_per_formula_unit": 27.9, "electronic_permittivity_tensor": [[3.79, 0, 0], [0, 3.79, 0], [0, 0, 3.41]], "born_charges_e": [{"site": "Ba", "mean": 2.8, "tensor": [[2.5, 0, 0], [0, 2.5, 0], [0, 0, 3.38]]}, {"site": "Nb", "mean": 8.19, "tensor": [[8.87, 0, 0], [0, 8.87, 0], [0, 0, 6.83]]}, {"site": "As", "mean": 4.23, "tensor": [[4.43, 0, 0], [0, 4.43, 0], [0, 0, 3.82]]}, {"site": "O1", "mean": -1.67, "tensor": [[-1.49, 0, 0], [0, -1.49, 0], [0, 0, -2.01]]}, {"site": "O2", "mean": -3.25, "tensor": [[-1.14, 0, 0], [0, -6.35, 3.43], [0, 1.95, -2.24]]}, {"site": "O3", "mean": -2.43, "tensor": [[-3.14, 1.15, 1.25], [1.15, -1.82, -0.72], [0.99, -0.57, -2.32]]}]}, "ground_state": {"method": "r²SCAN", "program": "dft", "energy_above_hull_meV_per_atom": 9, "magnetic_order": "none"}, "notes_on_the_results": {"notes": ["The structure's stability wasn't tested in HSE06. In r²SCAN a vibration at Γ is imaginary, at 79i cm⁻¹."]}, "run_times": {"this_property": ["HSE06 single point (16 atoms, 25 k-points): 15 s on 16 vCPUs (Intel Xeon).", "HSE06 DFPT permittivity and Born charges with their ground state (16 atoms, 25 k-points, further k-points of its own for the field's response): 91 s on 16 vCPUs (Intel Xeon).", "Together these used 28 vCPU-minutes."]}}